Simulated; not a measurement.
{"formula": "Ti4BiSb", "space_group": "Cmmm", "property": "a calculation that gave no result", "of": {"calculation": "magnetocrystalline anisotropy", "settings": {"functional": "r2SCAN", "self-consistent": false}}, "method": {"name": "magnetocrystalline anisotropy, for the crystal as relaxed in r²SCAN", "program": "dft"}, "caution": "The crystal's structure or ground state is in some doubt; see the notes after the results.", "structure": {"cell": {"a": 5.038, "b": 8.878, "c": 5.036}, "sites": [["Ti", "4i", 0, 0.3343, 0], ["Ti", "4j", 0, 0.1689, 0.5], ["Bi", "2a", 0, 0, 0], ["Sb", "2c", 0.5, 0, 0.5]], "relaxed_in": "r²SCAN", "starting_structure": "a calculated one from the Alexandria database"}, "ground_state": {"method": "r²SCAN", "program": "dft", "energy_above_hull_meV_per_atom": 66, "magnetic_order": "ferromagnetic", "kind_of_order_is_decided_in_this_method": false}, "notes_on_the_results": {"notes": ["The anisotropy is not settled, since the spins' response to spin–orbit coupling could not be solved.", "The remaining notes are on the crystal's structure and ground state.", "Another structure of this formula, one from OQMD in space group I4mm, lies 46 meV per atom below the crystal.", "The magnetic order is undecided, since the lowest states are too close to rank with confidence. DFT often gives a metal weak moments that the real one lacks, so this one's may not be real."]}, "run_times": {"this_calculation": ["r²SCAN single point with force-theorem magnetic anisotropy, stopped by an error (6 atoms, 480 k-points, spin-polarised): 57 s on 16 vCPUs (Intel Xeon)."]}}